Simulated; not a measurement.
{"formula": "BaIrAl2", "space_group": "R3m", "property": "Mössbauer parameters", "of": {"nucleus": "193Ir"}, "method": {"name": "r²SCAN", "program": "dft", "known_error": "These runs use's own PAW data, which differ from the ground state's."}, "notes": ["Spin–orbit coupling is left out, which can move the gradients at and beside Ir. In our tests it moved some heavy elements' by next to nothing, and Bi's in Bi₂Se₃ by over half."], "structure": {"cell": {"a": 4.378, "c": 18.086}, "sites": [["Ba", "3a", 0, 0, 0], ["Ir", "3a", 0, 0, 0.1798], ["Al", "3a", 0, 0, 0.52], ["Al", "3a", 0, 0, 0.8144]], "relaxed_in": "r²SCAN", "starting_structure": "a calculated one from the Alexandria database"}, "values": {"sites": {"Ir": {"isomer_shift_mm_per_s": 1.03, "quadrupole_splitting_mm_per_s": 4.42, "Vzz_1e21_V_per_m2": 28.7, "asymmetry": 0, "Vzz_axis": "along c"}}}, "ground_state": {"method": "r²SCAN", "program": "dft", "energy_above_hull_meV_per_atom": 54, "magnetic_order": "none"}, "notes_on_the_results": {"notes": ["The parameters are for atoms at rest. Velocities are for the γ ray of 73 keV. The splitting has the sign of eQVzz, for the ground level's tabulated quadrupole moment Q of +751 mb (Stone, IAEA, INDC(NDS)-0833, 2021).", "By Löwdin's projections in the DFT code, Ir's d orbitals hold 8.25 electrons, and dxy + dx²−y² − (dxz + dyz)/2 − dz² is −0.14, with z along the axis of Vzz. These counts move charge from anions to cations, so they compare only between sites with like neighbours, and to about 0.03 electron. A positive imbalance makes Vzz more positive, but uneven p orbitals, which aren't counted, often outweigh it.", "The isomer shift is against Ir metal, from the density at the nucleus by a straight line that is fitted to the measured shifts of 7 sites. So few sites make the known error itself unsure, and five of them are complex ions, which we calculated in salts of our own choice.", "The remaining notes are on the crystal's structure and ground state.", "The crystal lies 54 meV per atom above another structure of this formula, one built by analogy with a form of BaIrIn₂, in space group Cmcm."]}, "run_times": {"this_property": ["r²SCAN single point with electric field gradients (4 atoms, 10,976 k-points): 2.5 min on 4 vCPUs (Intel Xeon).", "r²SCAN single point with electric field gradients on a coarser k-mesh as a check (4 atoms, 5,324 k-points): 29 s on 4 vCPUs (Intel Xeon).", "r²SCAN single point (4 atoms, 2,560 k-points): 38 s on 4 vCPUs (Intel Xeon).", "Together these used 14 vCPU-minutes."]}}